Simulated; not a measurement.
{"formula": "ScVO4", "space_group": "I4_1/amd", "property": "surface energy and band edges", "of": {"face": "(1 0 0)", "termination": "O, with ScVO2 at 1.31 Å beneath it as cut"}, "method": {"name": "r²SCAN on a slab, with HSE06 for the band edges that are marked so", "program": "dft", "known_error": "In our tests on ten faces, ionisation energies were on average 0.4 eV off in HSE06 and 0.8 in r²SCAN, and up to 1.1 and 1.7 too low (MgO), and seven faces' affinities 0.3 and 0.4 eV off on average, and up to 0.9 and 1.2; the surface energy is untested."}, "notes": ["The band edges are the crystal's own, and leave out the face's states in the gap.", "The cut breaks 9.6 Sc–O (2.13 Å) bonds per nm², for the two new faces together.", "The slab is bare and stoichiometric. A learned potential (PET-OMat) chose its cut and starting positions, from which r²SCAN relaxed it, with its middle held. A reconstruction may have been missed.", "The remaining notes are on the crystal's structure and ground state.", "In our tests on thirteen oxides of pentavalent V, the gap in r²SCAN was from 13% narrower than the measured one to 30% wider, and more often wider."], "values": {"surface_energy_J_per_m2": 0.6, "ionisation_energy_eV": 8.21, "electron_affinity_eV": 5.2, "ionisation_energy_hse06_eV": 8.96, "electron_affinity_hse06_eV": 4.79, "gap_at_face_eV": 2.66, "filled_surface_states_above_valence_top_eV": 0.35, "tensile_surface_stress_averaged_over_directions_N_per_m": -0.5, "outer_atoms_move_out_from_slab_middle_A": {"O": -0.07}}, "structure": {"origin_choice": 2, "cell": {"a": 6.78, "c": 6.118}, "sites": [["Sc", "4a", 0, 0.75, 0.125], ["V", "4b", 0, 0.25, 0.375], ["O", "16h", 0, 0.0571, 0.197]], "relaxed_in": "r²SCAN", "starting_structure": "a measured one from the Crystallography Open Database", "slab": {"atoms": 144, "thickness_A": 20.3, "surface_cell": {"a": 6.78, "b": 12.24, "gamma": 90.0}}}, "ground_state": {"method": "r²SCAN", "program": "dft", "energy_above_hull_meV_per_atom": 0, "magnetic_order": "none"}, "notes_on_the_results": {"notes": ["Relaxing doubles the face's cell."]}, "run_times": {"this_property": ["The learned potential PET-OMat, first guess at the structure, which DFT may not use (12 atoms): 16 s on 4 vCPUs (AMD EPYC).", "The learned potential PET-OMat, screening and relaxations of candidate slabs, 3 runs (at most 128 atoms): from 87 s (1 face) to 10 min (13 faces) on 16 vCPUs (AMD EPYC), summing to 16 min.", "r²SCAN relaxation in a fixed cell, 6 runs (cell with vacuum): from 62 s (60 atoms, 9 k-points, 6 steps) to 27 min (144 atoms, 6 k-points, 8 steps) on 16 vCPUs, summing to 41 min.", "r²SCAN single point, 7 runs (cell with vacuum): from 8 s (36 atoms, 16 k-points) to 96 s (144 atoms, 6 k-points) on 16 vCPUs, summing to 4.8 min.", "r²SCAN single point, 5 runs: from 5 s (12 atoms, 96 k-points) to 21 s (36 atoms, 9 k-points, cell with vacuum) on 4 vCPUs (AMD EPYC), summing to 60 s.", "r²SCAN single point with band energies, 3 runs (cell with vacuum): from 44 s (60 atoms, 16 k-points, bands at 24 k-points) to 9.8 min (144 atoms, 6 k-points, bands at 14 k-points) on 16 vCPUs, summing to 12 min.", "r²SCAN single point with band energies, 2 runs (12 atoms, bands at 1 k-point): 2 s (32 k-points) and 2 s (45 k-points) on 4 vCPUs (AMD EPYC).", "HSE06 single point, 3 runs: from 15 s (12 atoms, 32 k-points) to 5.2 min (36 atoms, 9 k-points, cell with vacuum) on 16 vCPUs (AMD EPYC), summing to 8.6 min.", "HSE06 single point (96 atoms, 2 k-points, cell with vacuum): 8.2 min on 32 vCPUs (AMD EPYC).", "Together these used 26 vCPU-hours.", "These runs were for 3 cuts of its faces together."]}}